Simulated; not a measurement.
{"formula": "NbFePd4", "space_group": "Pmmm", "property": "magnetocrystalline anisotropy and orbital moments", "method": {"name": "r²SCAN with spin–orbit coupling, in the projected form, by second variation, summed by tetrahedra", "program": "dft", "known_error": "On 20 ferromagnetic metals in our tests, given their measured structures and orders, it had the measured easy direction for 16 and the anisotropy constant within a factor of two for 10, but another order can reverse its sign. r²SCAN has no unique form for spins that can tilt. On 60 random magnets with small cells, in the DFT code but with smearing, older PAW data and coarser k-meshes, the spin–orbit part in its multicollinear form, which we trust less, differed from the projected form's by a median of 21%, and had the other sign for 6. In the projected form, second variation came within 10% of self-consistent runs for 56 of the 58 of those that had both."}, "notes": ["The anisotropy is for 0 K, and includes the dipolar energy. We haven't tested the orbital moments against measurements.", "An element's sites are numbered as they come in the structure.", "The remaining notes are on the crystal's structure and ground state.", "r²SCAN puts the magnetic metals Cr, Fe and Co too low in energy beside many of their compounds, so one that has been made can seem unstable, most of all where that element is among its competing phases.", "r²SCAN can give a metal moments that are too large, or that the real one lacks, and can choose the wrong order."], "structure": {"cell": {"a": 2.8, "b": 3.86, "c": 8.285}, "sites": [["Nb", "1a", 0, 0, 0], ["Fe", "1h", 0.5, 0.5, 0.5], ["Pd", "2q", 0, 0, 0.3382], ["Pd", "2t", 0.5, 0.5, 0.1694]], "relaxed_in": "r²SCAN", "starting_structure": "a calculated one from the Open Quantum Materials Database"}, "values": {"anisotropy_constant_MJ_per_m3": 0.08, "anisotropy_energy_meV_per_magnetic_atom": 0.045, "easy_axis": "c", "hard_axis": "a", "direction_is_clear_of_the_k_point_error": true, "orbital_moments_μB": {"spins along c": {"Fe": 0.071, "Pd1": 0.024, "Pd2": 0.002}, "spins along b": {"Fe": 0.065, "Pd1": 0.015, "Pd2": 0.003}}}, "ground_state": {"method": "r²SCAN", "program": "dft", "energy_above_hull_meV_per_atom": 62, "magnetic_order": "antiferromagnetic"}, "notes_on_the_results": {"notes": ["In the calculated order, spins are parallel out to 8.21 Å, and opposed in all of the Fe–Fe pairs at 8.29 Å and in none at 8.40 Å. The real crystal's pattern can be another.", "Spin–orbit coupling is added to the collinear state by second variation. In r²SCAN the spin moments within atomic spheres are Fe ±3.42, Pd1 ±0.19 μB.", "The easiest direction is c. Spins along b cost 0.045 meV per magnetic atom more, and along a, the hardest, 0.270. The barrier between the first two is K = 0.080 MJ/m³, to within about 0.026 from the k-points and how they are summed.", "In meV per magnetic atom, the energy along b less that along c is made of +0.138 from spin–orbit coupling in second variation with smearing, +0.017 from removing the smearing and −0.110 from the dipolar fields between the atoms (without a sample's shape). Half the change in each element's spin–orbit energy is Nb −0.008, Fe +0.151, Pd +0.007. That splits what two elements cause together equally between them, and would add up to the first part if second order were exact.", "Orbital moments are means over a site's atoms, projected on orthogonalised (Löwdin) atomic orbitals, in second variation, and positive where parallel to the atom's spin.", "The dipolar part is summed over the spin density of the run without spin–orbit coupling. It leaves out each atom's field on itself, taking an atom to be all the points that lie nearest to it.", "In its projected form, r²SCAN sees the spin density only along the direction that is being tested, so a tilt of the spins away from that direction has no exchange field.", "The finest k-mesh has 2,080 points. The directions' energies are summed on it by tetrahedra, which have no smearing but converge more slowly with the k-mesh. The density, the spin and orbital moments and the elements' shares have a Gaussian smearing of 0.1 eV. The PAW data and the cutoff, of 561 eV, are the defaults of the DFT code."]}, "run_times": {"this_property": ["r²SCAN single point (12 atoms, 260 k-points, spin-polarised): 37 s on 8 vCPUs (Intel Xeon).", "NumPy and SciPy, dipolar sum over the spin density: 4 s on 8 vCPUs (Intel Xeon).", "r²SCAN single point with force-theorem magnetic anisotropy, continued from the converged state (12 atoms, 260 k-points, 2,080-point k-mesh for the non-self-consistent bands, spin-polarised): 4.2 min on 8 vCPUs (Intel Xeon).", "Together these used 39 vCPU-minutes."]}}